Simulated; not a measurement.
{"formula": "Ho6FeBi2", "space_group": "P-62m", "property": "optical response and colour of a metal", "method": {"name": "r²SCAN+rVV10", "program": "our DFT code", "known_error": "In our tests on 21 metals, its reflectance near 633 nm missed the measured one by 4 percentage points in the median, but by 19 to 28 in copper, TiN and AuAl₂, and in an earlier test by 38 in VN."}, "notes": ["The spectrum is that of independent particles, without local fields or spin–orbit coupling. The free electrons' damping isn't calculated, but taken as 0.1 eV. The transitions between bands are smeared by 0.1 eV, and their lifetimes, which would smooth peaks and dips, are left out.", "A reflectance is a flat surface's at normal incidence, and the colour is that of its mirror reflection in daylight. They and ε are means over polarisations. The film is free-standing and has that mean ε, and the sunlight is AM1.5G. The sphere is far smaller than the wavelength, and a value for a range is a mean over photon energy. The dip is the lowest clear local minimum from 390 to 750 nm, and its place is only rough.", "These are the figures of the magnetic order that is given, and can change much with that order. The plasma energy and colour can be far off if the moments are false. The 4f electrons of Ho are held in the core, so every transition from or to them is missing.", "The lowest plasmon is taken as the first energy at which ε₁ rises through zero with an ε₂ under 2, or under 5 if that zero is sharp. The strongest peak of energy loss can lie far higher. Over 8 eV ε₁ often grazes zero, so the plasmon can be many eV wide, and another zero could have counted. Its energy hasn't been tested against measurement.", "The remaining notes are on the crystal's structure and ground state.", "Ho is calculated as trivalent, with its 4f electrons held in the core, so their moment and levels are left out. Its PAW file is pslibrary's, regenerated with an added f projector that was set by agreement with VASP.", "The ground state's values with spin–orbit coupling are our DFT code's without it, plus the changes that VASP finds in r²SCAN, since our DFT code can't add it with our PAW files that hold 4f electrons in the core.", "r²SCAN+rVV10 can give a metal moments that are too large, or that the real one lacks, and can choose the wrong order."], "structure": {"cell": {"a": 8.233, "c": 4.144}, "sites": [["Ho", "3f", 0.3959, 0, 0], ["Ho", "3g", 0.7665, 0, 0.5], ["Fe", "1a", 0, 0, 0], ["Bi", "2d", "1/3", "2/3", 0.5]], "relaxed_in": "r²SCAN+rVV10", "starting_structure": "a measured one from the Crystallography Open Database"}, "values": {"unscreened_plasma_energy_of_free_electrons_eV": 1.89, "least_unscreened_plasma_energy_over_polarisations_eV": 1.77, "polarisation_of_plasmon_and_onset": "along c", "lowest_plasmon_eV": 14.07, "interband_onset_eV": null, "reflectance_percent": {"450 nm": 41, "550 nm": 41, "633 nm": 42, "650 nm": 42}, "permittivity_at_633_nm": {"ε1": 4.1, "ε2": 13}, "dip_in_reflectance": {"wavelength_nm": 480, "reflectance_percent": 40}, "interband_ε2": {"0.5 eV": 42, "0.75 eV": 35, "1 eV": 30, "1.25 eV": 25, "1.5 eV": 18, "2 eV": 13, "3 eV": 13, "5 eV": 8.0}, "colour_CIELAB": {"L*": 71, "a*": 0, "b*": 0, "C*": 0}, "sunlight_absorbed_by_an_opaque_piece_percent": 51, "daylight_through_a_10_nm_film_percent": 34, "width_of_hyperbolic_range_eV": 0.0, "absorption_of_a_small_sphere_in_water_um2_per_um3": {"400 to 700 nm": 15, "700 to 1350 nm": 6.8}, "mean_interband_ε2_from_800_to_2500_nm": 29}, "ground_state": {"method": "r²SCAN+rVV10", "program": "our DFT code", "energy_above_hull_meV_per_atom": 0, "magnetic_order_without_4f_moments": "ferrimagnetic"}, "notes_on_the_results": {"notes": ["The free electrons' plasma energy is 1.89 eV (1.8 across c and 2.1 along c). The plasmon is given for light polarised along c, where the crystal conducts best. That polarisation's ε₁ first rises through zero at 0.35 eV, but with an ε₂ of 33 that is too damped to count as a plasmon. The lowest zero that is sharp, or has little loss, is the plasmon at 14.07 eV.", "Up to 8 eV, the mean ε₂ of the transitions between bands has a local peak of 13 at 4.4 eV. For light polarised along c, the ε₂ of the transitions between bands is already over 1 at 0.3 eV, the lowest energy that is looked at, so no onset is given. A clear window, in which it stays under 1 just above the plasmon, is looked for only where the plasmon lies under 5 eV.", "At 633 nm, depending on the polarisation, it reflects 44% across c and 37% along c, a contrast of 7 points.", "The absorption of a small sphere of it in water has no strong, clear peak between 0.5 and 5 eV, but rises to 65 μm² per μm³ by 5 eV. The sphere's plasmon needs ε₁ near −3.5 and a small ε₂.", "From 3.59 eV to 4.12 eV, ε₁ is negative for one polarisation and positive for another, and that is the widest of several such stretches. But to count as hyperbolic it has to be larger in size than ε₂ in both, and no such range is 0.05 eV wide. Within that stretch it comes nearest at 3.77 eV, where ε is 0.89 + 9.7i across c and −1.0 + 11i along c."]}, "run_times": {"this_property": ["Our DFT code, r²SCAN+rVV10 single point with independent-particle optics (9 atoms, 576 k-points, 102 empty bands, spin-polarised): 22 min on 16 vCPUs (AMD EPYC)."]}}